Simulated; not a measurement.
{"material": "amorphous Al₅₂Hf₂₄Zr₁₆Ti₈ oxide", "nominal_atomic_percent": {"Al": 18.98, "Hf": 8.76, "O": 63.5, "Ti": 2.92, "Zr": 5.84}, "how_its_cells_were_made": "The learned potential PET-MAD-S 1.6 cooled 6 melts of about 102 atoms (starting temperature 3500 to 4500 K) at 77 to 98 K/ps, with its pressure corrected to DFT's, to 45% of their starting temperature, and then to 300 K in a few ps. VASP, in r²SCAN+rVV10 without spin, then relaxed each glass's atoms and volume at 0 K. Springs kept the hot anions from pairing. So fast a quench leaves more disorder than a real glass has, and the composition may really crystallise or unmix.", "cells": 6, "density": {"method": "The volume that VASP's r²SCAN+rVV10 gave after the learned potential's quench.", "known_error": "It was 4% from the measured density (root mean square) in 45 oxide glasses and dense films.", "g_per_cm3": 5.33}, "thermal_conductivity": {"method": "Calculated by the harmonic theory of Allen and Feldman, in r²SCAN+rVV10 without spin, by our plane-wave PAW DFT code. That relaxed each cell's atoms again at its volume, to 0.003 eV/Å, and found its force constants by perturbation theory, at 500 eV and Γ. They were interpolated to 4×4×4 wavevectors, with the long-ranged forces of the Born charges. A mode's diffusivity sums its couplings to the others by the heat flux, and we gave that sum's delta function a Gaussian's standard deviation of 1.3 meV, which is four spacings of the lower half of the modes. The modes have Bose–Einstein statistics, and the structure is frozen at every temperature. Anharmonicity, the long free paths of sound waves, any electrons' heat and a film's interfaces are left out.", "known_error": "It usually reads low, and it failed its check on films. For about 55 bulk oxide glasses at room temperature, it gave a median 0.8 of the measured value, and 0.65 to 1.1 for eight in ten. About a quarter of those were measured as diffusivities, which we multiplied by our own heat capacities. For 19 oxide and nitride films the median was 0.8 too, but that range was 0.5 to 1.6, and it predicted the changes between one laboratory's films no better than assuming none. In–Zn and In–Ga–Zn oxides read 0.45 to 0.75, and no oxide of Hf or Zr could be checked. Other temperatures are nearly unchecked, and the cold values can be much lower still, as Si₃N₄'s was at 100 K.", "numerical_tests": "In tests on three to fourteen oxide cells each, other k-points, a higher cutoff or HSE06 moved the value at 300 K by under 2%. Twice the atoms moved Al₂O₃'s by 2%, and SiO₂'s by −1 ± 8%. VASP's force constants, with our own sum, agreed within 3% in two cells.", "at_300_k_w_per_m_k": 0.969, "its_standard_error_over_the_cells": 0.02, "by_cell_at_300_k_w_per_m_k": {"1": 0.959, "2": 0.999, "3": 1.0, "4": 1.0, "5": 0.897, "6": 0.955}, "thermal_diffusivity_at_300_k_mm2_per_s": 0.393, "by_temperature_w_per_m_k": {"100 K": 0.404, "150 K": 0.606, "200 K": 0.764, "250 K": 0.882, "300 K": 0.969, "400 K": 1.08, "500 K": 1.15, "600 K": 1.18}}, "minimum_thermal_conductivity": {"method": "Cahill and Pohl's formula, for comparison, with the speeds of sound from Voigt's averages of VASP's r²SCAN+rVV10 elastic constants. For those a learned potential proposed how the ions follow a strain.", "known_error": "For about 75 oxides and nitrides, the value at 300 K was a median 1.0 times the measured one, and 0.7 to 1.6 for eight in ten. Such cells' Young's moduli average about a fifth under the measured ones, so the speeds are probably a tenth low.", "longitudinal_and_transverse_speeds_km_per_s": [5.95, 3.21], "at_300_k_w_per_m_k": 1.1, "at_high_temperature_w_per_m_k": 1.3}, "thermodynamics": {"method": "Our harmonic sums over the same r²SCAN+rVV10 modes of our DFT code, at constant volume.", "known_error": "They weren't checked against measurements. They leave out anharmonicity, expansion, the glass transition and the configurational entropy.", "heat_capacity_j_per_g_k": {"100 K": 0.161, "150 K": 0.261, "200 K": 0.345, "250 K": 0.411, "300 K": 0.462, "400 K": 0.53, "500 K": 0.57, "600 K": 0.595}, "vibrational_entropy_at_300_k_j_per_k_and_mole_of_atoms": 16.3, "zero_point_energy_mev_per_atom": 79.6}, "vibrations": {"method": "Our sums over the same harmonic r²SCAN+rVV10 modes and Allen–Feldman diffusivities of our DFT code, with the cells pooled. A participation ratio is 1 where all atoms share a mode's energy equally.", "known_error": "They weren't checked against measurements. In four cells of various glasses, VASP's wavenumbers agreed within about 5 cm⁻¹ (root mean square). So small a cell describes the lowest band poorly, and overstates a localised mode's participation ratio.", "columns": ["per cent of the modes", "their mean diffusivity in mm²/s", "per cent of the conductivity at 300 K", "their mean participation ratio at Γ", "per cent of the infrared intensity at Γ, by the Born charges of every cell"], "by_wavenumber_per_cm": {"0 to 100": [5.7, 0.665, 13.5, 0.17, 0.7], "100 to 200": [14.0, 0.439, 21.3, 0.3, 3.7], "200 to 300": [15.2, 0.409, 20.0, 0.44, 9.9], "300 to 400": [14.6, 0.386, 16.4, 0.45, 15.8], "400 to 500": [13.8, 0.346, 12.0, 0.4, 17.9], "500 to 600": [11.6, 0.302, 7.4, 0.35, 17.2], "600 to 700": [9.3, 0.282, 4.5, 0.3, 16.1], "700 to 800": [8.3, 0.275, 3.1, 0.25, 10.4], "800 to 900": [5.6, 0.241, 1.5, 0.17, 5.5], "900 to 1000": [1.9, 0.126, 0.2, 0.06, 2.4], "1000 to 1100": [0.1, 0.18, 0.0, 0.04, 0.4]}}, "dielectric_response": {"method": "Perturbation theory in r²SCAN+rVV10 by our DFT code, on a shifted 2×2×2 mesh, with the ions' part from the harmonic modes at Γ. One soft mode can dominate that part in a cell, so these are medians over every cell.", "known_error": "These weren't themselves checked against measurements. In 356 oxide cells both constants were a median 2% above those of a method in VASP, whose static constant erred by about 25% against measured oxides. That one was 1.6 to 1.8 times too high for five of nine films with much La or Zr, and only 0.4 to 0.6 of the four highest measured constants, those of Nb₂O₅, SrTa₂O₆, LaLuO₃ and a bismuth borate.", "electronic_dielectric_constant": 3.73, "static_dielectric_constant": 14.3, "mean_born_charges_e": {"Al": 2.95, "Hf": 4.78, "O": -2.19, "Ti": 4.46, "Zr": 4.83}}, "run_times": ["r²SCAN+rVV10 relaxation, perturbation theory with a field and Allen–Feldman sums in our DFT code, 6 runs (99 to 104 atoms): 509 to 632 s each on 16 vCPUs (AMD EPYC)."]}